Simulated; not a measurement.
{"formula": "Ca3InN", "space_group": "Pm-3m", "property": "orbital make-up of the electronic states", "method": {"name": "r²SCAN, with Löwdin's projections of the states", "program": "our DFT code", "known_error": "In our tests on 61 crystals, our DFT code and VASP agreed within 0.05 eV on a centre and 1 point on a share nine times in ten, but another choice of orbitals often changes a share by 10 to 60% of itself, and typically moves a centre by 0.1 eV, or by 0.3 for an early metal's d and 0.7 for a metal's p."}, "notes": ["Our DFT code projects the states on free atoms' orbitals, made orthogonal by Löwdin's method, and our own script averages over energy, so counts and shares are approximate."], "values": {"filled_shells": null, "shares_at_the_fermi_level_percent": null}, "structure": {"cell": {"a": 4.926}, "sites": [["Ca", "3c", 0, 0.5, 0.5], ["In", "1a", 0, 0, 0], ["N", "1b", 0.5, 0.5, 0.5]], "relaxed_in": "r²SCAN", "starting_structure": "a calculated one from the Alexandria database"}, "ground_state": {"method": "r²SCAN", "program": "our DFT code", "energy_above_hull_meV_per_atom": 52, "magnetic_order": "none"}, "notes_on_the_results": {"notes": ["A run for this analysis departs from the ground state's: a moment differs by 0.20 μB. So one of the two isn't converged, or they are in different states. For that reason its figures, which follow, don't count as the crystal's values. Filled states per atom, of the shells that this analysis covers, with their centre, and in brackets their mean energies around the 10% and the 90% mark: In 5s, 1.6 electrons at −5.26 eV (−5.73 to −3.59); In 5p, 3.2 electrons at −0.88 eV (−2.31 to −0.16); N 2p, 4.9 electrons at −1.61 eV (−2.46 to −0.80). Energies are from the Fermi level, and states are counted down to −12 eV, or −17 for In 5s. A shell may have gaps between its marks, and a little weight in a distant band can pull either one far out.", "A run for this analysis departs from the ground state's: a moment differs by 0.20 μB. So one of the two isn't converged, or they are in different states. For that reason its figures, which follow, don't count as the crystal's values. States at the Fermi level, per eV and per atom of each element: Ca 3d 0.369, In 5s 0.019, In 5p 1.504 and N 2p 0.217. So the states there are 37% Ca 3d, 1% In 5s, 51% In 5p, 7% N 2p and 4% in other orbitals. The d shell of Ca is wide enough to take in part of its neighbours' states, so its share can be too high. All the states, of both spins, per eV and atom: 0.594 at the Fermi level. Below it they average 0.578 over 0.3 eV and 0.759 over 1.5 eV, and above it 0.684 and 0.272. Within 1.5 eV of the Fermi level, and averaged over about 0.1 eV, that density is highest (0.97) at −1.10 eV, and stays above half of that from −2.63 to +0.47 eV, which reaches beyond those 1.5 eV. It is lowest (0.017) at +1.20 eV."]}, "run_times": {"this_property": ["Our DFT code, r²SCAN single point with density of states, 4 runs (5 atoms, 13×13×13 k-mesh for the density of states, spin-polarised): from 23 s (7×7×7 k-mesh) to 34 s (11×11×11 k-mesh) on 4 vCPUs (AMD EPYC), summing to 1.9 min.", "Of these, the runs added for the analysis of the shells (methods run: r²SCAN) used 3.8 vCPU-minutes.", "Of these, the runs added for the analysis of the Fermi level (methods run: r²SCAN) used 3.8 vCPU-minutes.", "A calculation may also rest on runs that weren't added for it."]}}